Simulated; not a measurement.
{"formula": "CrSb3(PO4)6", "space_group": "R3", "property": "phonon spectrum", "method": {"name": "harmonic phonons by finite displacements in r²SCAN+U", "program": "The DFT code for the forces and phonopy 4.13 for the interpolation, with our own scripts for the force constants and sums", "known_error": "In our tests of r²SCAN on magnetic insulators, mostly with a U, the highest optical frequency at Γ, without any longitudinal shift, was typically 1% from the measured one and at worst 35% (17 crystals), and the entropy, which lacks the spins' part, up to 22% too low (4)."}, "notes": ["The force constants are from frozen waves at 4 distinct wavevectors, on a superlattice that is at least 16 Å across.", "The LO–TO splitting is from Born charges and ε∞ found by perturbation theory with PBEsol+U, on the crystal as relaxed in PBEsol+U, with a U of 2.8 eV on Cr, so the longitudinal modes and the highest frequency are less sure than the rest.", "The optical frequencies at Γ are without the shift of the longitudinal modes.", "The sums over the modes are given whether or not the crystal survives to each temperature, and leave out anharmonicity, thermal expansion and the spins' part.", "An instability between the calculated wavevectors could be missed, as could a weak one to a uniform strain.", "The Debye temperature is that of a Debye spectrum with the same mean frequency, and can lie far from the usual one, which rests on the sound waves.", "The dispersion's lines are in the reciprocal axes of the conventional cell, and run from Γ up to the wave that doubles the primitive cell. A point with * is interpolated, which is least sure for the lowest branches, and can make a real mode imaginary. At ζ = 0 the longitudinal modes have their shift for that direction. Only the lowest and the highest modes are listed, and … stands for the rest.", "Wavevectors q are in the reciprocal axes of the conventional cell.", "The values leave out spin–orbit coupling.", "The remaining notes are on the crystal's structure and ground state.", "In our tests on oxides, the gap in r²SCAN with a U missed measured ones by 0.5 eV on average, and was about as often too wide as too narrow.", "r²SCAN+U can choose the wrong magnetic order, or give one to a crystal that really has none."], "caution": "The crystal's structure or ground state is in some doubt; see the notes after the results.", "values": {"has_imaginary_modes": false, "highest_frequency_cm-1": 1285, "optical_frequencies_at_gamma_cm-1": [80, 80, 112, 112, 128, 133, 133, 137, 154, 164, 164, 167, 169, 169, 186, 186, 193, 199, 209, 209, 223, 223, 224, 245, 249, 257, 257, 267, 267, 268, 287, 311, 313, 313, 323, 323, 334, 334, 345, 357, 364, 364, 376, 380, 380, 403, 403, 421, 421, 434, 440, 440, 448, 452, 460, 460, 469, 541, 541, 556, 557, 558, 558, 581, 585, 585, 602, 603, 603, 616, 634, 634, 656, 656, 667, 946, 946, 984, 984, 992, 1004, 1004, 1015, 1015, 1036, 1055, 1055, 1062, 1062, 1066, 1077, 1155, 1155, 1160, 1167, 1178, 1178, 1187, 1284], "highest_longitudinal_frequency_at_gamma_cm-1": 1285, "frequencies_at_zone_boundary_cm-1": {"q = (1/2, 0, 1/2)": [56, 71, 75, 90, 93, 97, 107, 114, 123, 130, 141, 144, 150, 157, 163, 169, 178, 180, 193, 198, 204, 216, 222, 224, 232, 237, 239, 244, 248, 254, 258, 262, 269, 281, 287, 298, 328, 334, 337, 342, 345, 351, 357, 359, 365, 378, 380, 385, 410, 413, 416, 422, 431, 436, 441, 451, 455, 458, 459, 468, 544, 551, 552, 561, 569, 570, 577, 586, 588, 592, 594, 598, 633, 640, 642, 646, 653, 665, 956, 962, 974, 979, 989, 994, 1018, 1028, 1033, 1048, 1049, 1060, 1062, 1065, 1073, 1104, 1138, 1145, 1159, 1167, 1191, 1211, 1229, 1285], "q = (0, 1/2, 1)": [63, 70, 76, 92, 96, 102, 108, 111, 117, 120, 127, 136, 139, 151, 156, 159, 179, 185, 194, 208, 210, 216, 217, 227, 228, 232, 239, 245, 250, 259, 263, 277, 286, 296, 304, 308, 313, 324, 330, 336, 344, 354, 359, 360, 361, 366, 379, 391, 407, 409, 415, 420, 429, 437, 442, 447, 454, 462, 464, 469, 540, 546, 551, 556, 569, 575, 579, 582, 586, 599, 599, 604, 632, 633, 643, 648, 654, 662, 945, 963, 982, 992, 992, 999, 1013, 1023, 1034, 1041, 1052, 1056, 1064, 1068, 1073, 1104, 1128, 1145, 1160, 1167, 1199, 1211, 1222, 1285], "q = (0, 0, 3/2)": [66, 70, 70, 99, 99, 103, 103, 116, 119, 119, 132, 152, 152, 164, 166, 166, 184, 187, 197, 197, 202, 206, 214, 214, 228, 228, 241, 241, 245, 256, 268, 273, 273, 292, 292, 294, 324, 331, 334, 334, 346, 346, 365, 365, 369, 369, 370, 405, 409, 409, 414, 414, 436, 438, 438, 445, 460, 461, 461, 481, 550, 550, 558, 559, 560, 560, 585, 586, 586, 591, 591, 592, 642, 642, 643, 650, 650, 656, 953, 953, 978, 978, 1003, 1003, 1019, 1019, 1026, 1040, 1052, 1052, 1062, 1062, 1071, 1108, 1155, 1156, 1156, 1178, 1178, 1201, 1232, 1285]}, "dispersion_cm-1": {"(ζ, 0, 0)": {"ζ = 0": [0, 0, 0, 80, 80, 112, 113, 128, 133, 134, 137, 154, 163, 164, 167, 169, 170, 186, "…", 1167, 1178, 1187, 1233, 1284], "ζ = 3/4*": [55, 69, 70, 82, 98, 102, 110, 115, 121, 129, 140, 145, 147, 159, 162, "…", 1170, 1190, 1205, 1229, 1285], "ζ = 3/2": [63, 70, 76, 92, 96, 102, 108, 111, 117, 120, 127, 136, 139, 151, 156, "…", 1167, 1199, 1211, 1222, 1285]}, "(ζ, ζ, 0)": {"ζ = 0": [0, 0, 0, 80, 80, 112, 113, 128, 133, 134, 137, 154, 163, 164, 167, 169, 170, 186, "…", 1167, 1178, 1187, 1233, 1284], "ζ = 1/3*": [59, 69, 80, 86, 94, 100, 104, 111, 118, 125, 132, 144, 150, 155, 162, "…", 1164, 1197, 1215, 1222, 1285], "ζ = 1/2": [63, 70, 76, 92, 96, 102, 108, 111, 117, 120, 127, 136, 139, 151, 156, "…", 1167, 1199, 1211, 1222, 1285]}, "(0, 0, ζ)": {"ζ = 0": [0, 0, 0, 80, 80, 112, 112, 129, 133, 133, 137, 154, 163, 163, 169, 169, 170, 186, 186, 195, 200, 209, 209, 223, 223, "…", 1167, 1178, 1178, 1186, 1229, 1285], "ζ = 3/4*": [44, 45, 54, 82, 88, 106, 110, 110, 130, 134, 142, 156, 157, 159, 167, "…", 1177, 1179, 1194, 1231, 1285], "ζ = 3/2": [66, 70, 70, 99, 99, 103, 103, 116, 119, 119, 132, 152, 152, 164, 166, 166, 184, 187, 197, 197, 202, 206, "…", 1156, 1156, 1178, 1178, 1201, 1232, 1285]}}, "density_of_states": {"bin_width_cm-1": 100, "percent_of_modes": [5, 14, 15, 13, 12, 11, 7, 0, 0, 6, 9, 6, 3]}, "mean_frequency_cm-1": 518, "mean_frequency_by_element_cm-1": {"Cr": 324, "Sb": 248, "P": 653, "O": 525}, "debye_temperature_of_the_mean_frequency_K": 993, "widest_gap_cm-1": 278, "branch_groups": [{"branches": 60, "range_cm-1": [0, 481], "kinetic_energy_percent": {"O": 73, "Sb": 14}}, {"branches": 12, "range_cm-1": [540, 604], "kinetic_energy_percent": {"O": 59, "P": 35}}, {"branches": 6, "range_cm-1": [616, 667], "kinetic_energy_percent": {"O": 60, "P": 33}}, {"branches": 2, "range_cm-1": [945, 965], "kinetic_energy_percent": {"O": 68, "P": 32}}, {"branches": 13, "range_cm-1": [972, 1077], "kinetic_energy_percent": {"O": 80, "P": 19}}, {"branches": 1, "range_cm-1": [1094, 1111], "kinetic_energy_percent": {"O": 74, "P": 26}}, {"branches": 7, "range_cm-1": [1125, 1233], "kinetic_energy_percent": {"O": 66, "P": 34}}, {"branches": 1, "range_cm-1": [1284, 1285], "kinetic_energy_percent": {"O": 62, "P": 38}}], "zero_point_energy_meV_per_atom": 96.3, "vibrational_free_energy_meV_per_atom": {"50 K": 96, "100 K": 95, "200 K": 88, "298 K": 76, "600 K": 6, "1000 K": -136}, "vibrational_entropy_J_per_K_mol_atoms": {"50 K": 0.9, "100 K": 3.5, "200 K": 9.6, "298 K": 15.1, "600 K": 28.2, "1000 K": 39.7}, "isochoric_heat_capacity_J_per_K_mol_atoms": {"50 K": 2.1, "100 K": 5.9, "200 K": 12.0, "298 K": 15.7, "600 K": 21.3, "1000 K": 23.4}, "isochoric_specific_heat_at_298_K_J_per_g_K": 0.542, "mean_on_site_force_constant_N_per_m": {"Cr": 390, "Sb": 644, "P": 1015, "O": 375}, "rms_displacement_along_one_axis_at_298_K_Å": {"Cr": 0.065, "Sb": 0.06, "P": 0.066, "O": 0.099}, "rms_displacement_along_one_axis_at_0_K_Å": {"Cr": 0.037, "Sb": 0.029, "P": 0.038, "O": 0.059}, "rms_displacement_by_axis_at_298_K_Å": {"Cr": {"c": 0.069, "perpendicular to c": 0.064}, "Sb": {"c": 0.06, "perpendicular to c": 0.06}, "P": {"c": 0.07, "perpendicular to c": 0.064}, "O": {"c": 0.105, "perpendicular to c": 0.097}}}, "structure": {"cell": {"a": 8.295, "c": 22.231}, "sites": [["Cr", "3a", 0, 0, -0.0003], ["Sb", "3a", 0, 0, 0.2088], ["Sb", "3a", 0, 0, 0.4943], ["Sb", "3a", 0, 0, 0.7029], ["P", "9b", 0.0016, 0.7127, 0.6028], ["P", "9b", 0.0033, 0.2853, 0.0994], ["O", "9b", -0.0011, 0.8029, 0.5422], ["O", "9b", 0.0322, 0.2019, 0.4416], ["O", "9b", 0.0819, 0.22, 0.7537], ["O", "9b", 0.0819, 0.2197, 0.0511], ["O", "9b", 0.1434, 0.4611, 0.8275], ["O", "9b", 0.1638, 0.6938, 0.9297], ["O", "9b", 0.1938, 0.7527, 0.6166], ["O", "9b", 0.1978, 0.7527, 0.3187]], "relaxed_in": "r²SCAN+U (U = 1 eV on Cr)", "starting_structure": "a calculated one from the Alexandria database"}, "ground_state": {"method": "r²SCAN+U", "program": "dft", "energy_above_hull_meV_per_atom": 0, "magnetic_order": "ferromagnetic", "kind_of_order_is_decided_in_this_method": false}, "notes_on_the_results": {"notes": ["The zone's boundary is listed only where a wave doubles the cell. The softest mode there has 64% of its kinetic energy on O, 20% on Sb and 11% on P. O moves furthest.", "The forces are those of its calculated ferromagnetic order at 0 K.", "The remaining notes are on the crystal's structure and ground state.", "The magnetic order is undecided, since the lowest states are too close to rank with confidence. The spins lie 8.3 Å or more apart and hardly couple, so they would be paramagnetic at all but the lowest temperatures."]}, "run_times": {"this_property": ["r²SCAN+U single point, 307 runs (spin-polarised): from 21 s (34 atoms, 4×4×4 k-mesh) to 5.2 min (68 atoms, 32 k-points) on 16 vCPUs, summing to 6.8 h.", "PBEsol+U single point (34 atoms, 25 k-points, spin-polarised): 19 s on 4 vCPUs (AMD EPYC).", "PBEsol+U single point (34 atoms, 98 k-points, spin-polarised): 19 s on 16 vCPUs (AMD EPYC).", "PBEsol+U relaxation (34 atoms, 25 k-points, spin-polarised, 8 steps): 15 s on 16 vCPUs (AMD EPYC).", "PBEsol+U single point with band energies, 2 runs (34 atoms, 98 k-points, spin-polarised): 23 s (bands at 18 k-points) and 26 s (bands at 45 k-points) on 16 vCPUs (AMD EPYC).", "PBEsol+U DFPT permittivity and Born charges with their ground state (34 atoms, 50 k-points, further k-points of its own for the field's response, spin-polarised): 58 s on 16 vCPUs (AMD EPYC).", "phonopy, phonon spectrum and thermal properties from given force constants (34 atoms): 46 s on 4 vCPUs (Intel Xeon).", "phonopy, phonon density of states from given force constants (34 atoms): 20 s on 4 vCPUs (Intel Xeon).", "phonopy, phonon dispersion from given force constants (34 atoms): 2 s on 4 vCPUs (Intel Xeon).", "Together these used 109 vCPU-hours."]}}